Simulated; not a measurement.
{"formula": "ScRh2Si3", "space_group": "I4/mmm", "property": "optical response and colour of a metal", "method": {"name": "r²SCAN", "program": "dft", "known_error": "In our tests on 21 metals, its reflectance near 633 nm missed the measured one by 4 percentage points in the median, but by 19 to 28 in copper, TiN and AuAl₂, and in an earlier test by 38 in VN."}, "notes": ["The spectrum is that of independent particles, without local fields or spin–orbit coupling. The free electrons' damping isn't calculated, but taken as 0.1 eV. The transitions between bands are smeared by 0.1 eV, and their lifetimes, which would smooth peaks and dips, are left out.", "A reflectance is a flat surface's at normal incidence, and the colour is that of its mirror reflection in daylight. They and ε are means over polarisations. The film is free-standing and has that mean ε, and the sunlight is AM1.5G. The sphere is far smaller than the wavelength, and a value for a range is a mean over photon energy.", "The lowest plasmon is taken as the first energy at which ε₁ rises through zero with an ε₂ under 2, or under 5 if that zero is sharp. The strongest peak of energy loss can lie far higher. Over 8 eV ε₁ often grazes zero, so the plasmon can be many eV wide, and another zero could have counted. Its energy hasn't been tested against measurement."], "structure": {"cell": {"a": 3.999, "c": 23.865}, "sites": [["Sc", "4e", 0, 0, 0.1472], ["Rh", "4d", 0, 0.5, 0.25], ["Rh", "4e", 0, 0, 0.4004], ["Si", "4e", 0, 0, 0.3036], ["Si", "8g", 0, 0.5, 0.0491]], "relaxed_in": "r²SCAN", "starting_structure": "a calculated one from the Alexandria database"}, "values": {"unscreened_plasma_energy_of_free_electrons_eV": 3.3, "least_unscreened_plasma_energy_over_polarisations_eV": 1.91, "polarisation_of_plasmon_and_onset": "across c", "lowest_plasmon_eV": 19.08, "interband_onset_eV": null, "reflectance_percent": {"450 nm": 44, "550 nm": 41, "633 nm": 51, "650 nm": 52}, "permittivity_at_633_nm": {"ε1": -1.5, "ε2": 14}, "interband_ε2": {"0.5 eV": 48, "0.75 eV": 38, "1 eV": 45, "1.25 eV": 34, "1.5 eV": 22, "2 eV": 13, "3 eV": 12, "5 eV": 9.4}, "plasmonic_quality_−ε1/ε2_at_633_nm": 0.1, "colour_CIELAB": {"L*": 72, "a*": 5, "b*": 0, "C*": 5}, "sunlight_absorbed_by_an_opaque_piece_percent": 46, "daylight_through_a_10_nm_film_percent": 34, "width_of_hyperbolic_range_eV": 0.0, "absorption_of_a_small_sphere_in_water_um2_per_um3": {"400 to 700 nm": 16, "700 to 1350 nm": 5.3}, "mean_interband_ε2_from_800_to_2500_nm": 37}, "ground_state": {"method": "r²SCAN", "program": "dft", "energy_above_hull_meV_per_atom": 75, "magnetic_order": "none"}, "notes_on_the_results": {"notes": ["The free electrons' plasma energy is 3.30 eV (3.8 across c and 1.9 along c). The plasmon is given for light polarised across c, where the crystal conducts best. That polarisation's ε₁ first rises through zero at 0.64 eV, but with an ε₂ of 29 that is too damped to count as a plasmon. The lowest zero that is sharp, or has little loss, is the plasmon at 19.08 eV.", "For light polarised across c, the ε₂ of the transitions between bands is already over 1 at 0.3 eV, the lowest energy that is looked at, so no onset is given. A clear window, in which it stays under 1 just above the plasmon, is looked for only where the plasmon lies under 5 eV.", "The absorption of a small sphere of it in water has no strong, clear peak between 0.5 and 5 eV, but rises to 49 μm² per μm³ by 5 eV. The sphere's plasmon needs ε₁ near −3.5 and a small ε₂.", "From 4.89 eV to 5.34 eV, ε₁ is negative for one polarisation and positive for another, and that is the widest of several such stretches. But to count as hyperbolic it has to be larger in size than ε₂ in both, and no such range is 0.05 eV wide. Within that stretch it comes nearest at 5.31 eV, where ε is −0.36 + 8.5i across c and 0.62 + 12i along c."]}, "run_times": {"this_property": ["r²SCAN single point with independent-particle optics (12 atoms, 324 k-points, 162-point k-mesh for the optics, 148 bands, k·p interpolation between the k-points): 1.9 min on 4 vCPUs (Intel Xeon)."]}}